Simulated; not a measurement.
{"formula": "Sr2RhRuO8", "space_group": "P1", "property": "relaxed structure and formation energy", "method": {"name": "r²SCAN", "program": "dft", "known_error": "On oxides and halides in our tests, it missed measured formation enthalpies by 0.07 eV per atom and volumes by 1% on average. Its competing phases and elements may have used any of our builds. Put on one zero, their energies agreed within 0.13 meV per atom in nine of ten, but about one magnetic run in fifty ended in another state."}, "notes": ["The hull is built from a list of measured and predicted phases of these elements, in the same method. Most of those were relaxed by a learned potential and then loosely by DFT, which in a few left the potential's cell as it was.", "In our tests the cohesive energies of 22 transition metals missed by 0.4 eV per atom on average, and a compound carries its elements' errors in proportion.", "A label such as Sr1 counts that element's sites, in the structure's order.", "The formation energy is relative to fcc Sr (ferromagnetic in r²SCAN, unlike the real metal; the moments lower that metal by about 8 meV per Sr atom), fcc Rh, hcp Ru and O₂ molecules.", "Our list of phases has no other structure of this formula, so none was compared.", "Its gap is called direct or indirect in the zone of the magnetic cell, which is twice as large as the crystal's primitive cell and folds its bands.", "r²SCAN can choose the wrong magnetic order, or give one to a crystal that really has none."], "caution": "Some of these results are doubtful; see the notes after them.", "structure": {"cell": {"a": 5.275, "b": 5.995, "c": 6.172, "alpha": 76.57, "beta": 68.54, "gamma": 75.9}, "sites": [["Sr", "1a", 0, 0, 0], ["Sr", "1a", 0.2584, 0.3503, 0.3197], ["Rh", "1a", 0.6307, 0.1909, 0.656], ["Ru", "1a", 0.6192, 0.6839, 0.6522], ["O", "1a", 0.3992, 0.5248, 0.5922], ["O", "1a", 0.4082, 0.1596, 0.9731], ["O", "1a", 0.4079, 0.9822, 0.6015], ["O", "1a", 0.4633, 0.6384, 0.9607], ["O", "1a", 0.8001, 0.234, 0.3279], ["O", "1a", 0.8384, 0.8858, 0.7083], ["O", "1a", 0.8665, 0.3596, 0.7115], ["O", "1a", 0.8716, 0.6943, 0.3662]], "relaxed_in": "r²SCAN", "before_relaxation": {"source": "a calculated one from the Alexandria database", "space_group": "P-1", "cell": {"a": 5.323, "b": 6.118, "c": 6.186, "alpha": 76.31, "beta": 69.85, "gamma": 74.79}, "sites": [["Sr", "2i", 0.3868, 0.818, 0.336], ["Rh", "1a", 0, 0, 0], ["Ru", "1c", 0, 0.5, 0], ["O", "2i", 0.2026, 0.0247, 0.6804], ["O", "2i", 0.2076, 0.6786, 0.0727], ["O", "2i", 0.2141, 0.5322, 0.6976], ["O", "2i", 0.2284, 0.1886, 0.0578]]}}, "values": {"formation_energy_eV_per_atom": -1.575, "energy_above_hull_meV_per_atom": 117, "cohesive_energy_eV_per_atom": 4.75, "band_gap_eV": 0.4, "gap_is_direct": true, "least_direct_gap_eV": 0.4, "density_g_per_cm3": 4.84, "volume_Å3_per_atom": 14.5, "magnetic_order": "antiferromagnetic", "kind_of_order_is_decided_in_this_method": true, "net_moment_μB_per_formula_unit": 0.0, "dimensions_of_bonding": 3, "is_polar": true, "nearest_neighbours_Å": {"Ru–O": 1.76, "Rh–O": 1.87, "Sr–O": 2.44}, "neighbours": {"Sr1": "8 O at 2.49 to 3.09 Å", "Sr2": "8 O at 2.44 to 2.79 Å", "Rh": "6 O at 1.87 to 2.11 Å [RhO₆ octahedron, uneven bonds, angles 77 to 101°]", "Ru": "6 O at 1.76 to 2.10 Å [RuO₆ octahedron, uneven bonds, angles 79 to 98°]", "O1 and O6": "1 Ru at 1.85 to 2.02 Å, 1 Rh at 1.91 to 2.11 Å (Ru–O–Rh 96 to 102°) and 1 Sr at 2.53 to 2.57 Å", "O2": "1 Rh at 1.87 Å and 3 Sr (1 at 2.44, 1 at 2.50 and 1 at 3.09 Å)", "O3 and O7": "1 Ru at 1.89 to 2.10 Å, 1 Rh at 1.94 to 2.06 Å (Ru–O–Rh 93 to 101°) and 2 Sr at 2.54 to 2.62 Å", "O4 and O8": "1 Ru at 1.76 to 1.78 Å and 2 Sr at 2.51 to 2.82 Å", "O5": "1 Rh at 1.87 Å and 3 Sr (1 at 2.49, 1 at 2.65 and 1 at 2.79 Å)"}, "shortest_distances_of_other_pairs_Å": {"Rh–Ru": 2.94, "Sr–Rh": 3.2, "Sr–Ru": 3.55, "Sr–Sr": 3.93}, "lowest_mixture_of_other_formulas": [{"formula": "Sr4Ru2O9", "space_group": "P321", "share_of_atoms": 0.625, "formation_energy_eV_per_atom": -2.319, "structure_is_from": "the Materials Project"}, {"formula": "RhO2", "space_group": "P4_2/mnm", "share_of_atoms": 0.25, "formation_energy_eV_per_atom": -0.956, "structure_is_from": "the Materials Project"}, {"formula": "O2", "space_group": "C2/m", "share_of_atoms": 0.125, "formation_energy_eV_per_atom": -0.028, "structure_is_from": "the Materials Project"}], "energy_above_that_mixture_meV_per_atom": 117}, "notes_on_the_results": {"notes": ["DFT reaches this structure both by itself and after a learned potential has taken the relaxation's first steps. No distortion of lower symmetry was looked for, except any that an order of spins or orbitals brings, so the crystal may be unstable against one.", "The crystal's relaxation began in space group P-1 with 12 atoms in the primitive cell, and didn't keep that symmetry.", "Through its 8 O, each Sr shares a face with 1 Rh, edges with 4 Sr, 1 Rh and 1 Ru, and corners with 2 Sr, 1 Rh and 3 Ru. Through its 6 O, Rh shares faces with 2 Sr, edges with 2 Sr and 2 Ru, and corners with 2 Sr. Through its 6 O, Ru shares edges with 2 Sr and 2 Rh, and corners with 6 Sr.", "Against the structure on which the magnetic orders were first compared, the lowest one's relaxation strains the crystal by up to 1.7% and shifts atoms by up to 0.24 Å.", "Without a U, the gap in r²SCAN of a compound with moments on an open d shell can be several times too narrow.", "The calculation leaves out spin–orbit coupling, which is strong on Rh and Ru, and can change or remove the moments, and with them the order and any gap."]}, "run_times": {"relaxation_and_ground_state": ["The learned potential PET-MAD, first guess at the structure, which DFT may not use (12 atoms): 14 s on 4 vCPUs (AMD EPYC).", "r²SCAN single point, 4 runs (12 atoms): from 12 s (120 k-points, light settings) to 24 s (60 k-points, spin-polarised) on 4 vCPUs (AMD EPYC), summing to 70 s.", "r²SCAN single point, 21 runs (spin-polarised): from 10 s (12 atoms, 120 k-points, light settings) to 36 s (24 atoms, 112 k-points) on 16 vCPUs (AMD EPYC), summing to 5.8 min.", "r²SCAN relaxation, 4 runs (spin-polarised): from 20 s (12 atoms, 80 k-points, 5 steps) to 2.0 min (24 atoms, 60 k-points, 17 steps) on 16 vCPUs (AMD EPYC), summing to 3.8 min.", "r²SCAN single point with band energies, 3 runs (24 atoms, 112 k-points, spin-polarised): from 33 s (bands at 15 k-points) to 1.8 min (bands at 218 k-points) on 16 vCPUs (AMD EPYC), summing to 3.4 min.", "Together these used 3.6 vCPU-hours."]}}